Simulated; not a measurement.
{"formula": "Cs2LiCeI6", "space_group": "Fm-3m", "property": "electric field gradients and quadrupole couplings", "method": {"name": "r²SCAN+U (U = 1 eV on Ce)", "program": "dft", "known_error": "In our tests on 74 crystals, none a known magnet or with a U, 83 quadrupole couplings lay typically 10% from the measured ones, but small ones can be far off, and in four salts with nearly degenerate d orbitals Fe's Mössbauer splittings were mostly 1.6 to 3 times too large."}, "notes": ["The gradients are for atoms at rest. Vzz is the tensor's principal value of largest size. A coupling is the size of eQVzz/h, for the isotope's tabulated quadrupole moment Q (Stone, IAEA, INDC(NDS)-0833, 2021).", "Spin–orbit coupling is left out, which can move the gradients at and beside Ce and I. In our tests it moved some heavy elements' by next to nothing, and Bi's in Bi₂Se₃ by over half.", "The gradients are those of the magnetic state, whose order, uneven filling of the orbitals or slight distortion can give a site a gradient or an asymmetry that the structure's symmetry forbids. Where it makes a site's atoms differ, the largest is given. An NQR line leaves out the hyperfine field of that order, which would split it.", "The remaining notes are on the crystal's structure and ground state.", "In our tests on UO₂, CeO₂ and CeF₃, the gap in r²SCAN+U was about 1 to 3 eV too narrow (against the measured gaps in Chen and Kaltsoyannis, J. Phys. Chem. C 126, 11426, 2022; Lukens et al., Chemical Science, 2023; and Itoh et al., Journal of Luminescence, 2009).", "r²SCAN+U can choose the wrong magnetic order, or give one to a crystal that really has none."], "caution": "The crystal's structure or ground state is in some doubt; see the notes after the results.", "values": {"sites": {"Cs": {"Vzz_1e21_V_per_m2": 0.0}, "Li": {"Vzz_1e21_V_per_m2": 0.0}, "Ce": {"Vzz_1e21_V_per_m2": 0.0}, "I": {"Vzz_1e21_V_per_m2": 12.4, "asymmetry": 0.0, "Vzz_axis": "along ⟨100⟩ (along its bonds to Ce and Li)", "isotope": "127I", "quadrupole_coupling_size_MHz": 206, "highest_NQR_line_MHz": 61.9}}}, "structure": {"cell": {"a": 12.201}, "sites": [["Cs", "8c", 0.25, 0.25, 0.25], ["Li", "4a", 0, 0, 0], ["Ce", "4b", 0.5, 0.5, 0.5], ["I", "24e", 0.2443, 0, 0]], "relaxed_in": "r²SCAN+U (U = 1 eV on Ce)", "starting_structure": "a calculated one from the Materials Project"}, "ground_state": {"method": "r²SCAN+U", "program": "dft", "energy_above_hull_meV_per_atom": 8, "magnetic_order": "ferromagnetic", "kind_of_order_is_decided_in_this_method": false}, "notes_on_the_results": {"notes": ["Among the atoms of I, Vzz lies along 3 different directions.", "By Löwdin's projections, I's p orbital along the axis of Vzz holds 1.75 electrons, and the two across it 1.84 each on average. These counts move charge from anions to cations, so they compare only between sites with like neighbours, and to about 0.03 electron. In our tests an imbalance of under 0.2 electron followed the gradient poorly.", "The remaining notes are on the crystal's structure and ground state.", "The competing phase LiI in space group P6_3mc has its ions in tetrahedra, and isn't the usual form, which is rock salt.", "The magnetic order is undecided, since the lowest states are too close to rank with confidence. The spins lie 8.6 Å or more apart and hardly couple, so they would be paramagnetic at all but the lowest temperatures.", "The electrons with a U may settle in several states, and this is the lowest that a search found in this cell."]}, "run_times": {"this_property": ["r²SCAN+U single point with electric field gradients (10 atoms, 128 k-points, spin-polarised): 81 s on 4 vCPUs (Intel Xeon).", "r²SCAN+U single point (10 atoms, 128 k-points, spin-polarised): 1.8 min on 4 vCPUs (Intel Xeon).", "Together these used 13 vCPU-minutes."]}}